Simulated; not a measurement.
{"formula": "CoV3(PO4)6", "space_group": "P1", "property": "band gap", "method": {"name": "HSE06, without phonons or spin–orbit coupling", "program": "dft", "known_error": "In our tests on 44 magnetic insulators of 3d metals, HSE06 missed the measured gap, mostly an edge of absorption, by 0.7 eV on average, and was usually too wide."}, "notes": ["The least direct gap is taken within one spin.", "HSE06's band edges were sought on its k-mesh, at points where the ground state's bands lie at or near their edges, and where its own levels pointed to a narrower gap. So a place that symmetry doesn't fix is usually taken from those bands, and is only rough.", "Excitations within a partly filled d shell can absorb light far below this gap.", "Coordinates of k are in the reciprocal axes of the conventional cell.", "The remaining notes are on the crystal's structure and ground state.", "r²SCAN+U can choose the wrong magnetic order, or give one to a crystal that really has none.", "With a U, an order of the d orbitals can distort a crystal far more than it really does."], "caution": "The crystal's structure or ground state is in some doubt; see the notes after the results.", "structure": {"cell": {"a": 8.278, "b": 8.296, "c": 8.602, "alpha": 90.29, "beta": 118.54, "gamma": 119.84}, "sites": [["Co", "1a", 0, 0, 0], ["V", "1a", 0.4327, 0.7184, 0.1492], ["V", "1a", 0.4426, 0.2241, 0.6615], ["V", "1a", 0.9951, 0.4992, 0.4933], ["P", "1a", 0.2097, 0.827, 0.3224], ["P", "1a", 0.2241, 0.8933, 0.8285], ["P", "1a", 0.4943, 0.6087, 0.8259], ["P", "1a", 0.499, 0.3895, 0.323], ["P", "1a", 0.9363, 0.1126, 0.322], ["P", "1a", 0.9376, 0.3344, 0.8248], ["O", "1a", 0.0292, 0.831, 0.1606], ["O", "1a", 0.0497, 0.8794, 0.8534], ["O", "1a", 0.0969, 0.6293, 0.3565], ["O", "1a", 0.1092, 0.7381, 0.6478], ["O", "1a", 0.1216, 0.5282, 0.9887], ["O", "1a", 0.1448, 0.1576, 0.5031], ["O", "1a", 0.2673, 0.5339, 0.6476], ["O", "1a", 0.3291, 0.2031, 0.1633], ["O", "1a", 0.3506, 0.995, 0.5032], ["O", "1a", 0.3589, 0.0931, 0.8062], ["O", "1a", 0.3783, 0.8299, 0.2862], ["O", "1a", 0.3981, 0.8766, 0.9935], ["O", "1a", 0.4591, 0.5548, 0.2874], ["O", "1a", 0.472, 0.6033, 0.9941], ["O", "1a", 0.5162, 0.3654, 0.5058], ["O", "1a", 0.5362, 0.4494, 0.8069], ["O", "1a", 0.671, 0.8043, 0.8425], ["O", "1a", 0.7176, 0.2739, 0.8073], ["O", "1a", 0.7286, 0.4719, 0.3519], ["O", "1a", 0.736, 0.9111, 0.2895], ["O", "1a", 0.8859, 0.2634, 0.3477], ["O", "1a", 0.9045, 0.3747, 0.6417], ["O", "1a", 0.9592, 0.1223, 0.1583], ["O", "1a", 0.9756, 0.1761, 0.8466]], "relaxed_in": "r²SCAN+U (U = 2.3 eV on Co and 1 eV on V)", "starting_structure": "a calculated one from the Materials Project"}, "values": {"band_gap_eV": 2.53, "gap_type": "indirect, but nearly direct", "valence_top_at": "near k = (0.1, −0.24, 0.25)", "conduction_bottom_at": "zone-boundary point k = (0, 0, 0.5)", "least_direct_gap_eV": 2.55, "least_direct_gap_at": "near k = (0.11, −0.33, 0.23)", "sizes_of_the_largest_moments_within_atomic_spheres_μB": {"Co": 3.18, "O": 0.1}}, "ground_state": {"method": "r²SCAN+U", "program": "dft", "energy_above_hull_meV_per_atom": 38, "band_gap_eV": 1.55, "magnetic_order": "ferromagnetic", "kind_of_order_is_decided_in_this_method": false}, "notes_on_the_results": {"notes": ["At their nearest, the two edges' k-points lie 0.30 Å⁻¹ apart.", "Both edges belong to the majority spin.", "The remaining notes are on the crystal's structure and ground state.", "The crystal's relaxation began in space group R3 with 34 atoms in the primitive cell, and didn't keep that symmetry.", "The magnetic order is undecided, since the lowest states are too close to rank with confidence. The spins lie 8.3 Å or more apart and hardly couple, so they would be paramagnetic at all but the lowest temperatures."]}, "run_times": {"this_property": ["HSE06 single point with band energies (34 atoms, 3×3×3 k-mesh, bands at 10 k-points, spin-polarised): 3.0 min on 32 vCPUs (AMD EPYC)."]}}